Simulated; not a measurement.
{"formula": "EuPtSb", "space_group": "Pnma", "property": "orbital make-up of the electronic states", "method": {"name": "r²SCAN, with Löwdin's projections of the states", "program": "our DFT code", "known_error": "In our tests on 61 crystals, our DFT code and VASP agreed within 0.05 eV on a centre and 1 point on a share nine times in ten, but another choice of orbitals often changes a share by 10 to 60% of itself, and typically moves a centre by 0.1 eV, or by 0.3 for an early metal's d and 0.7 for a metal's p."}, "notes": ["Our DFT code projects the states on free atoms' orbitals, made orthogonal by Löwdin's method, and our own script averages over energy, so counts and shares are approximate.", "A shell's centre is the mean energy of the middle 80% of its filled states, over all its element's atoms, and its marks are the means around their 10% and 90% points. Its count includes its share of the bonds, so a formally empty shell has one too.", "Energies are from the Fermi level, and states are counted down to −12 eV, or −17 for Eu 5d, Sb 5s and Sb 5p. A shell may have gaps between its marks, so its centre is a mean and needn't be a level. Weight in a distant band can pull a mark far out, and the centre too.", "Densities of states are of both spins, and are converged to about 5%, except beside narrow peaks and in dips. Those at the Fermi level are averaged over about 0.1 eV, so beside a steep edge they take in its tail.", "The rest of the states lies in shells that aren't named, such as most elements' outer s, or in no orbital, as between the atoms. Most metals' empty p shells aren't projected on, so their neighbours' counts and shares take in part of that weight.", "The d shell of Eu is wide enough to take in part of the neighbours' states, so its weight in the filled states and at the Fermi level can be too high.", "These states are calculated without spin–orbit coupling, which would split Eu 4f, Pt 5d and Sb 5p.", "The remaining notes are on the crystal's structure and ground state.", "r²SCAN puts Eu's filled 4f levels too high, which narrows the gap of a compound of divalent Eu or closes it, and its volume can be 5% too small. It also binds trivalent Eu too weakly, by about 0.6 eV for each Eu atom beyond its usual error, in our test against measurement.", "r²SCAN can choose the wrong magnetic order in a metal."], "caution": "The crystal's structure or ground state is in some doubt; see the notes after the results.", "values": {"filled_shells": {"Eu 5d": {"electrons_per_atom": 1.8, "centre_eV": null, "lower_mark_eV": null, "upper_mark_eV": -0.5}, "Eu 4f": {"electrons_per_atom": 6.8, "centre_eV": -0.34, "lower_mark_eV": -0.6, "upper_mark_eV": -0.2}, "Pt 5d": {"electrons_per_atom": 9.1, "centre_eV": -3.25, "lower_mark_eV": -4.7, "upper_mark_eV": -1.6}, "Sb 5s": {"electrons_per_atom": 1.5, "centre_eV": -9.96, "lower_mark_eV": -10.8, "upper_mark_eV": -5.2}, "Sb 5p": {"electrons_per_atom": 3.4, "centre_eV": -3.39, "lower_mark_eV": -5.6, "upper_mark_eV": -0.7}}, "states_at_the_fermi_level_per_eV_per_atom": 0.76, "mean_states_per_eV_per_atom_in_ranges_from_the_fermi_level": {"−1.5 to 0 eV": 2.04, "−0.3 to 0 eV": 3.26, "0 to 0.3 eV": 0.5, "0 to 1.5 eV": 0.34}, "shares_at_the_fermi_level_percent": {"Eu 4f": 51, "Sb 5p": 17, "Eu 5d": 14, "Pt 5d": 13, "Sb 5s": 1, "the rest": 4}, "states_at_the_fermi_level_per_eV_per_atom_of_its_element": {"Eu 5d": 0.31, "Eu 4f": 1.17, "Pt 5d": 0.29, "Sb 5s": 0.029, "Sb 5p": 0.38}}, "structure": {"cell": {"a": 7.583, "b": 4.659, "c": 7.94}, "sites": [["Eu", "4c", 0.0089, 0.25, 0.1977], ["Pt", "4c", 0.3041, 0.25, 0.9156], ["Sb", "4c", 0.1861, 0.25, 0.5907]], "relaxed_in": "r²SCAN", "starting_structure": "a calculated one from the Materials Project"}, "ground_state": {"method": "r²SCAN", "program": "our DFT code", "energy_above_hull_meV_per_atom": 0, "magnetic_order": "antiferromagnetic"}, "notes_on_the_results": {"notes": ["Part of Eu 5d lies far down, among the s bands, which pull its lower mark down to −9.0 eV, and can pull its centre too, which comes out at −3.23 eV, so neither is given as a value.", "Within 1.5 eV of the Fermi level the density of states, per eV and atom and averaged over about 0.1 eV, is highest (6.96) at −0.30 eV. It stays above half of that from −0.53 to −0.18 eV. Within 1.5 eV of the Fermi level it is lowest (0.13) at +1.05 eV.", "The remaining notes are on the crystal's structure and ground state.", "Only estimates put some other structures of this formula higher, so one may still be lower. They rest on stored DFT results in our DFT code's r²SCAN.", "Spin–orbit coupling takes the ground state's density of states at the Fermi level from 0.76 to 1.12 per eV per atom. So large a change may come from a sharp peak, and is then unreliable."]}, "run_times": {"this_property": ["Our DFT code, r²SCAN single point with density of states (24 atoms, 128 k-points, 504-point k-mesh for the density of states, spin-polarised): 8.6 min on 16 vCPUs (AMD EPYC)."]}}